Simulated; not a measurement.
{"property": "core-level binding energies and their shifts (XPS)", "surface": "Si(100)-(2×1), with one H on each dimer atom", "species": "What this step leaves on the surface.", "step": "Ligand exchange on a hydrogen-ended face, on Si(100)-(2×1), with one H on each dimer atom: Ni(iPr-amd)₂ binds at Si–H and loses iPr-amd as HiPr-amd", "equation": "Si–H* + Ni(iPr-amd)₂ → Si–Ni(iPr-amd)* + HiPr-amd", "notation": "A star marks what is bound to the surface. iPr-amd is N,N'-diisopropylacetamidinato.", "molecules": ["Ni(iPr-amd)₂, bis(N,N'-diisopropylacetamidinato)nickel", "HiPr-amd, N,N'-diisopropylacetamidine"], "structure_from": "r²SCAN+rVV10 in our DFT code relaxed it, after a search with a learned potential. In that functional the step's energy is -0.54 eV, where a negative one is downhill. That doesn't show that the step occurs, and the product may have lower forms.", "series": ["Core levels after a step on several surfaces: Ni(iPr-amd)₂ binds at X–H and loses iPr-amd as HiPr-amd, changing the surface", "Core levels after a step on Si(100)-(2×1), with one H on each dimer atom: M(iPr-amd)₂ binds at Si–H and loses iPr-amd as HiPr-amd, changing the central atom M", "Core levels after a step on Si(100)-(2×1), with one H on each dimer atom: NiL₂ binds at Si–H and loses L as HL, changing the ligand L"], "slab": "The slab was cut from the bulk crystal, with 7 atomic layers and an H-capped back. The lowest 2 layers and their H are held. Here its cell has 56 Si, 40 H, Ni, 8 C and 2 N in all, on 1.18 nm², which makes 0.85 of the added species per nm². This is the flat monohydride, whereas a wafer that was last cleaned in HF is rougher and richer in H.", "definition": "A binding energy is the energy that takes one electron out of that atom's core shell, with the other electrons relaxed and the nuclei held, as in the main line of an X-ray photoelectron spectrum (XPS). It counts from the clean face's vacuum level, with the substrate's own lines held where they are on the clean face, as spectra are aligned in practice. A measured spectrum counts from the sample's Fermi level, and so lies several eV lower, so it's the distances between the lines here, the substrate's included, that compare with one. A shift is this line less the other, so that a positive one is a higher binding energy. Its initial-state part is the change in the depth of the shell's Kohn–Sham level without a hole, and its final-state part is the rest, which is negative where the hole is better screened. Satellites, multiplets and vibrations are left out.", "method": "Plane-wave PAW DFT in VASP 6.6.1, in r²SCAN, HSE06 and PBEsol, all on that one structure, with a cutoff of 450 eV, real-space projectors, Gaussian smearing of 0.05 eV, a shifted 2×2 mesh, and the Coulomb kernel cut off across the vacuum. The PAW files are Si_GW, H, Ni, C and N_GW. Each energy is the difference of two self-consistent total energies, with and without the hole (ΔSCF). The hole is spherical and has no spin, and the rest of the core is frozen. The runs have no spin. The electron leaves the slab. Our own classical correction turns the thin slab, with a hole in every cell, into a thick solid with one hole. It treats the hole as a charge in a layered dielectric (after Komsa and Pasquarello, Phys. Rev. Lett. 110, 095505, 2013), whose permittivity is the slab's own answer to a field in r²SCAN. With a hole the bands' fillings are held, with few or no empty bands, so VASP's warnings of too few bands and of their order are expected. The energy is minimised until a step gains under 3 meV, or for at most 16 steps (twice, if those still gain over 30), in PBEsol from the ground state's orbitals, and then in each other functional from the last one's. That aims at the state which grows out of the ground state, though where the hole pulls an empty level down, electrons can drift into it. HSE06 took one point of that mesh, plus r²SCAN's change from there to the whole mesh. Charges are Bader's, from critic2, and count the hole's own. They're only a rough guide to a shift, since a hole makes its atom's basin swell, and the border between two atoms of one element moves easily. So a species' gain of Bader electrons overstates what the hole draws from the slab, most of all where its atom is bonded to the surface. A bond here is a distance within about 0.4 Å of the sum of two covalent radii.", "scale": "The calculation gives only differences, so each functional is made to match one measured line of each element, which no shift depends on: Ni 2p3/2 at 852.8 eV from the Fermi level in NiAl (as given by Hsu et al., 1988), with HSE06 made to match r²SCAN on Ni(CO)4 gas instead; N 1s at 405.52 eV in NH3 gas (as given by Jana and Herbert, 2023); C 1s at 290.84 eV in CH4 gas (as given by Wang and Chong, 2025); Si 2p3/2 at 107.1 eV in SiH4 gas (our estimate from the 107.3 eV that Ozaki et al., 2016 give for Si 2p, which we take for the doublet's centre). ", "known_errors": "Our lab check was on bare and ended faces of Si, Ge, diamond and SiC, small organic molecules on Si and Ge, and bare III–V faces. r²SCAN missed 31 measured shifts between two lines of one element in one sample by 0.12 eV on average, or 25% of their mean size (HSE06 by 0.12 eV and PBEsol by 0.14 eV), and by 0.6 at most, and had the right sign in 24 of the 25 of 0.2 eV or more. It missed 6 distances between lines of unlike elements by 0.17 eV on average, or 0.06% (HSE06 by 0.16 eV and PBEsol by 0.24 eV), and by 0.3 at most. In a change of those from one species or surface to another it missed by 0.23 eV, or 25% of the changes' mean size. That met our own marks. It had no case like this one, with such a species on this sort of substrate, so these values' errors may be larger. A transition metal's own line in a compound is less sure: r²SCAN missed 6 measured shifts of Ti, Cr, Fe and Co between gases by 0.45 eV on average, or 18% (HSE06 by 0.30 eV). The scale of Ni is set in a metallic crystal, and carries over to other materials less well. On such scales r²SCAN's binding energies of gases were off from measurements by -0.1 to +0.1 eV for Sn, -1.2 to -0.3 eV for Ti, -1.1 to -0.3 eV for Cr, +0.3 to +0.4 eV for Fe and +0.2 to +0.9 eV for Co (at most 0.3%), and no other element was tested. A distance between such a line and another element's has that error too, and shifts between like compounds should be surer. On the molecules by which we chose the PAW files, r²SCAN's shifts differed on average from those of all-electron PySCF, whose whole core relaxes, by 0.08 eV for Ni (8%; 3 molecules; 0.23 eV in the final-state part alone), 0.04 eV for N (1%; 8 molecules; 0.02 eV in the final-state part alone), 0.05 eV for C (1%; 10 molecules; 0.03 eV in the final-state part alone) and 0.18 eV for Si (7%; 6 molecules; 0.11 eV in the final-state part alone). In tests on a few insulators and semiconductors, a line moved by 0.03 eV on average and 0.16 at most with the holes twice as far apart, at the same coverage (21 holes, in PBEsol); by 0.03 eV on average and 0.10 at most with a thicker slab (9 holes, in PBEsol); by 0.01 eV on average and 0.08 at most with a finer k-mesh (15 holes, in PBEsol); by 0.03 eV on average and 0.13 at most with a cutoff of 600 eV and exact projectors (9 holes, in r²SCAN). No shift of a surface species from a free molecule was checked against measurements, and such a one also has the error of the face's vacuum level. The lines are for this coverage, and include the field of the species in the other cells. In three PBEsol tests outside metals, a quarter of the coverage moved a line by 0.14 to 0.37 eV, or 14 to 27% of the species' change to the vacuum level. A line also depends on its structure: bonds 0.02 Å shorter moved one molecule's Hf 4f by 0.22 eV.", "substrate": {"about": "Its own lines are of a hole on one atom near the clean slab's middle, which is only 4 Å under its outermost atoms, moved by their initial-state shifts to the mean of that element's atoms there.", "binding_energy_eV": {"Si 2p3/2": {"r²SCAN": 103.85, "HSE06": 103.91, "PBEsol": 103.99}}, "standard_deviation_of_those_atoms'_levels_in_r²SCAN_eV": {"Si": 0.17}, "electronic_permittivity_in_the_slab's_middle_in_r²SCAN": 11.4, "change_of_the_vacuum_level_from_the_clean_face's_in_r²SCAN_eV": -1.0}, "lines": [{"line": "Ni 2p3/2", "atom": "Ni1", "which_is": "Ni in C8H18N2Ni, bonded to H and 2 N, and to 2 Si of the surface", "atoms_like_it_with_itself": 1, "bond_lengths_ang": {"H": [1.59], "N": [1.89, 1.94], "surface Si": [2.25, 2.37]}, "height_over_the_clean_face's_outermost_heavy_atom_ang": 1.8, "binding_energy_eV": {"r²SCAN": 857.81, "HSE06": 858.3, "PBEsol": 857.61}, "shifts": [{"from": "free Ni(CO)4's Ni bonded to 4 C", "eV": {"r²SCAN": -4.01, "HSE06": -3.52, "PBEsol": -4.16}, "initial-state_part_in_r²SCAN_eV": -2.2, "final-state_part_in_r²SCAN_eV": -1.81}], "in_r²SCAN": {"bader_charge_without_and_with_the_hole_e": [0.35, 0.5], "species'_gain_of_bader_electrons_with_the_hole": 0.58, "correction_for_the_hole's_images_already_included_eV": 2.71}}, {"line": "N 1s", "atom": "N2", "which_is": "N in C8H18N2Ni, bonded to 2 C and Ni", "atoms_like_it_with_itself": 2, "bond_lengths_ang": {"C": [1.33, 1.45], "Ni": [1.94]}, "height_over_the_clean_face's_outermost_heavy_atom_ang": 3.5, "binding_energy_eV": {"r²SCAN": 402.44, "HSE06": 402.47, "PBEsol": 402.59}, "shifts": [{"from": "free NH3's N bonded to 3 H", "eV": {"r²SCAN": -3.07, "HSE06": -3.05, "PBEsol": -2.93}, "initial-state_part_in_r²SCAN_eV": 0.91, "final-state_part_in_r²SCAN_eV": -3.98}], "in_r²SCAN": {"bader_charge_without_and_with_the_hole_e": [-1.26, -1.21], "species'_gain_of_bader_electrons_with_the_hole": 0.42, "range_of_the_like_atoms'_initial-state_shifts_from_this_one_eV": [0.0, 0.23], "correction_for_the_hole's_images_already_included_eV": 3.09}}, {"line": "C 1s", "atom": "C3", "which_is": "C in C8H18N2Ni, bonded to H, N and 2 C", "atoms_like_it_with_itself": 2, "bond_lengths_ang": {"H": [1.1], "N": [1.45], "C": [1.52, 1.53]}, "height_over_the_clean_face's_outermost_heavy_atom_ang": 3.3, "binding_energy_eV": {"r²SCAN": 290.59, "HSE06": 290.59, "PBEsol": 290.62}, "shifts": [{"from": "free CH4's C bonded to 4 H", "eV": {"r²SCAN": -0.25, "HSE06": -0.25, "PBEsol": -0.22}, "initial-state_part_in_r²SCAN_eV": 2.26, "final-state_part_in_r²SCAN_eV": -2.51}], "in_r²SCAN": {"bader_charge_without_and_with_the_hole_e": [0.44, -0.7], "species'_gain_of_bader_electrons_with_the_hole": 0.23, "correction_for_the_hole's_images_already_included_eV": 3.1}}, {"line": "C 1s", "atom": "C4", "which_is": "C in C8H18N2Ni, bonded to 2 N and C", "atoms_like_it_with_itself": 1, "bond_lengths_ang": {"N": [1.33, 1.33], "C": [1.5]}, "height_over_the_clean_face's_outermost_heavy_atom_ang": 4.1, "doubt": "Its energy was slow to settle, probably as electrons drifted into a level that the hole pulls down. So every functional's value may include some or all of that transfer, and a measured line may be split, or lie higher. ", "binding_energy_eV": {"r²SCAN": 291.17, "HSE06": 291.39, "PBEsol": 291.13}, "shifts": [{"from": "free CH4's C bonded to 4 H", "eV": {"r²SCAN": 0.33, "HSE06": 0.55, "PBEsol": 0.29}, "initial-state_part_in_r²SCAN_eV": 3.47, "final-state_part_in_r²SCAN_eV": -3.14}], "in_r²SCAN": {"bader_charge_without_and_with_the_hole_e": [1.2, -0.22], "species'_gain_of_bader_electrons_with_the_hole": 0.38, "correction_for_the_hole's_images_already_included_eV": 3.1}}, {"line": "C 1s", "atom": "C5", "which_is": "C in C8H18N2Ni, bonded to 3 H and C", "atoms_like_it_with_itself": 4, "bond_lengths_ang": {"H": [1.09, 1.09, 1.09], "C": [1.52]}, "height_over_the_clean_face's_outermost_heavy_atom_ang": 3.4, "binding_energy_eV": {"r²SCAN": 289.54, "HSE06": 289.55, "PBEsol": 289.53}, "shifts": [{"from": "free CH4's C bonded to 4 H", "eV": {"r²SCAN": -1.3, "HSE06": -1.29, "PBEsol": -1.31}, "initial-state_part_in_r²SCAN_eV": 0.75, "final-state_part_in_r²SCAN_eV": -2.05}], "in_r²SCAN": {"bader_charge_without_and_with_the_hole_e": [0.21, -1.11], "species'_gain_of_bader_electrons_with_the_hole": 0.2, "range_of_the_like_atoms'_initial-state_shifts_from_this_one_eV": [-0.06, 0.22], "correction_for_the_hole's_images_already_included_eV": 3.18}}, {"line": "C 1s", "atom": "C6", "which_is": "C in C8H18N2Ni, bonded to 3 H and C", "atoms_like_it_with_itself": 1, "bond_lengths_ang": {"H": [1.09, 1.09, 1.09], "C": [1.5]}, "height_over_the_clean_face's_outermost_heavy_atom_ang": 5.5, "binding_energy_eV": {"r²SCAN": 290.49, "HSE06": 290.53, "PBEsol": 290.44}, "shifts": [{"from": "free CH4's C bonded to 4 H", "eV": {"r²SCAN": -0.35, "HSE06": -0.31, "PBEsol": -0.39}, "initial-state_part_in_r²SCAN_eV": 1.7, "final-state_part_in_r²SCAN_eV": -2.05}], "in_r²SCAN": {"bader_charge_without_and_with_the_hole_e": [-0.02, -1.14], "species'_gain_of_bader_electrons_with_the_hole": 0.29, "correction_for_the_hole's_images_already_included_eV": 3.46}}, {"line": "Si 2p3/2", "atom": "Si7", "which_is": "surface Si bonded to H and 3 Si, and to Ni of the species", "atoms_like_it_with_itself": 1, "bond_lengths_ang": {"H": [1.6], "Si": [2.32, 2.33, 2.33], "species Ni": [2.37]}, "height_over_the_clean_face's_outermost_heavy_atom_ang": -0.2, "binding_energy_eV": {"r²SCAN": 104.07, "HSE06": 104.18, "PBEsol": 104.15}, "shifts": [{"from": "the substrate's own line", "eV": {"r²SCAN": 0.22, "HSE06": 0.27, "PBEsol": 0.16}, "initial-state_part_in_r²SCAN_eV": 0.1, "final-state_part_in_r²SCAN_eV": 0.12}], "in_r²SCAN": {"bader_charge_without_and_with_the_hole_e": [0.29, -0.9], "correction_for_the_hole's_images_already_included_eV": 2.63}}, {"line": "Si 2p3/2", "atom": "Si8", "which_is": "surface Si bonded to 3 Si, and to Ni of the species", "atoms_like_it_with_itself": 1, "bond_lengths_ang": {"Si": [2.32, 2.34, 2.35], "species Ni": [2.25]}, "height_over_the_clean_face's_outermost_heavy_atom_ang": 0.0, "binding_energy_eV": {"r²SCAN": 103.45, "HSE06": 103.45, "PBEsol": 103.67}, "shifts": [{"from": "the substrate's own line", "eV": {"r²SCAN": -0.4, "HSE06": -0.46, "PBEsol": -0.33}, "initial-state_part_in_r²SCAN_eV": -0.33, "final-state_part_in_r²SCAN_eV": -0.07}], "in_r²SCAN": {"bader_charge_without_and_with_the_hole_e": [0.14, -1.24], "correction_for_the_hole's_images_already_included_eV": 2.67}}], "agreement_of_the_functionals": {"shifts_whose_sign_they_agree_on": 8, "shifts_whose_sign_they_disagree_on": 0, "their_mean_span": "0.18 eV, or 14% of the shifts' mean size"}, "clean_face's_top_atoms'_binding_energies_in_r²SCAN_eV": ["Si bonded to H and 3 Si, 0.0 Å deep: 104.12", "Si bonded to 4 Si, 1.2 Å deep: 103.87"], "structure": {"about": "In Å, with z along the outward normal. The atoms with lines are numbered, and the rest of the species and the slab's nearest atoms follow.", "cell_ang": [[10.872, 0.0, 0.0], [0.0, 10.872, 0.0], [0.0, 0.0, 26.0]], "atoms": ["Ni1 0.00 0.00 0.00", "N2 1.00 -0.17 1.66", "C3 -1.76 2.08 1.51", "C4 0.06 0.58 2.22", "C5 2.96 -1.58 1.56", "C6 -0.27 0.66 3.68", "Si7 0.57 -1.05 -2.05", "Si8 -1.07 0.59 -1.89", "H 0.69 -1.35 -0.48", "C 1.68 -1.26 2.33", "C 0.79 -2.50 2.46", "N -0.58 1.27 1.27", "C -1.68 3.37 0.70", "C -3.05 1.32 1.21", "H 3.52 -2.38 2.05", "H 2.72 -1.92 0.55", "H 3.59 -0.70 1.47", "H 1.97 -0.93 3.34", "H -0.11 -2.28 3.03", "H 0.48 -2.84 1.46", "H 1.32 -3.32 2.95", "H -0.21 1.69 4.02", "H -1.28 0.31 3.86", "H 0.42 0.06 4.27", "H -1.76 2.34 2.57", "H -2.54 4.01 0.91", "H -1.68 3.15 -0.37", "H -0.77 3.92 0.94", "H -3.09 1.05 0.15", "H -3.11 0.39 1.78", "H -3.93 1.93 1.44", "Si -0.34 -2.94 -3.08", "Si 2.47 -0.17 -3.07", "Si -0.15 2.40 -3.06", "Si -2.88 -0.34 -3.05", "H -4.49 3.95 -0.45", "H 1.29 3.71 -0.44", "H 3.74 1.24 -0.43", "H 3.97 -4.47 -0.46", "H -4.20 -1.76 -0.43", "H -1.72 -4.21 -0.43", "Si 1.14 1.11 -4.55", "Si -1.61 -1.63 -4.56"]}, "run_times": ["the ground state of a slab in VASP, in PBEsol and then r²SCAN, with its answer to a field (107 atoms): 462 s on 16 vCPUs (Intel Xeon).", "the ground state of a slab in VASP, in PBEsol and then r²SCAN and then HSE06 (107 atoms): 721 s on 16 vCPUs (Intel Xeon).", "a core hole of a slab in VASP, in PBEsol and then r²SCAN, 8 runs (107 atoms): 311 to 444 s each on 16 vCPUs (AMD EPYC, Intel Xeon).", "a core hole of a slab in VASP, in PBEsol and then r²SCAN and then HSE06, 8 runs (107 atoms): 378 to 589 s each on 16 vCPUs (AMD EPYC, Intel Xeon)."]}